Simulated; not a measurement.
{"defect": "Ge in place of Si", "place": "6.2 Å into the amorphous SiO₂ from interface 2, monoclinic HfO₂(001) over amorphous SiO₂", "stack": "monoclinic HfO₂(001) on amorphous SiO₂", "series": ["Ge on the Si site of amorphous SiO₂ in a stack of monoclinic HfO₂(001) on amorphous SiO₂, by its depth at interface 2, monoclinic HfO₂(001) over amorphous SiO₂"], "model": "The clean cell has 267 atoms and is 11.5 × 11.6 Å in the plane. It repeats 13 Å of monoclinic HfO₂ and 14 Å of amorphous SiO₂, with no vacuum. The periodic stack has 13 Å of monoclinic HfO₂(001), at its own lattice, and 14 Å of amorphous SiO₂, with two abrupt interfaces and no hydrogen. The glass was melted and quenched between the crystal's faces, with springs to keep the crystal whole, on the learned potential NEP89, and then annealed on the learned potential PET-MAD, while a restraint kept the layers from polarising along the normal. This one was chosen from 8 that r²SCAN relaxed, by their energies, gaps, built-in fields and odd coordinations. r²SCAN aged it by keeping whichever of 377 local disturbances lowered it, and relaxed its atoms and its period. It is one model of many possible local structures.", "method": "Plane-wave PAW DFT in our DFT code, with waves that fade out about a cutoff of 510 eV and end at 561, the one k-point (¼, ¼, ¼) and 0.01 eV of Gaussian smearing. The meta-GGA r²SCAN and the screened hybrid HSE06 each relaxed all the atoms, at a fixed lattice. The learned potential PET-MAD, which knows no charge, relaxed 48 starts near this site and proposed 10 forms. Rough neutral single points, and then the relaxed states' orbitals, suggested which charges could be stable with the Fermi level between about -0.6 and 6.9 eV on HSE06's scale below. No charge past ±4 was tried, nor past ±2 in a cell that differs from the clean one only by an O atom or an added H. r²SCAN relaxed the likeliest forms, and some that were built by rule, with the charge +2, +1, 0, −1 or −2. In each charge that it held, it also relaxed any new form among the lowest two that another learned potential found from those forms and 32 or more distortions. That search had two rounds, whose starts and forms are counted together, repeats included. The second had more and other distortions, and handed up to twice as many forms to r²SCAN. HSE06 relaxed the lowest of them and further starts, with the charge 0, −1 or −2. Each charge's lowest state was then solved again, in every functional, with a free spin and a search for lower electronic states. A charge counts only if it stays at the defect. Its periodic images are removed by this study's own solution of Komsa and Pasquarello's model, with a Gaussian charge and a fitted dipole between layers of calculated permittivity, lined up at the far atoms. As a check, HSE06 relaxed each state again in a cell of twice the area, without that search. A layer's band edges are calculated apart, in the same functional on a k-mesh, and lined up by the potential at its inner atoms. They are the bulk material's, and lack a thin layer's confinement, though a monolayer's are those of the lone sheet. A crystal's have r²SCAN's shift from spin–orbit coupling, which nothing else has, and a glass's lie in the tails of its bands. No energy has vibrations or temperature.", "known_errors": "Against 10 measured levels of dangling bonds at Si and SiC under SiO₂, HSE06 was 0.58 eV off on average (28% of the gap). That failed our check, as it did no better between like cases than predicting no change. On Si its +1/0 levels were on average 0.31 eV too low (28%), and its 0/−1 levels 0.13 eV too high (12%). On SiC those of a C adatom over a second-layer C, which may not be the measured centre, were 2.01 eV too high (62%). Against 46 measured levels of main-group defects in bulk crystals, placed in the middle of such stacks' channels, HSE06 gave a value for 43, and was 0.13 eV off on average (7% of the gap). That missed our marks, but beat predicting no change between like cases. Against 24 measured levels of transition metals placed likewise, HSE06 was 0.18 eV off on average (13% of the gap). That passed our check. Against 9 measured levels in insulators, which are less surely assigned, HSE06 gave a value for 7, and was 0.54 eV off on average (8% of the insulator's calculated gap), mostly too low. That missed our marks, but beat predicting no change between like cases. Against 36 measured valence offsets at insulators, HSE06 was 0.73 eV off on average (36% of their size), mostly too low. That missed our marks, but beat predicting no change between like cases. HSE06's isotropic hyperfine couplings were a median of 22% from 9 measured ones. That missed our marks, but beat predicting no change between like cases. This stack's HSE06 barrier for holes from monoclinic HfO₂ into amorphous SiO₂, as a mean over its interfaces, is 0.44 eV (43%) under the median of 2 laboratories' measurements. A 4×4 k-mesh moved r²SCAN's formation energies of seven defects by up to 0.03 eV (about 1%) in a stack on Si that is 12 Å wide, and a Si vacancy's by 0.18 eV (about 5%) in one of 11 Å. The search for forms had one round unless the method says two, and it can miss a lower one, above all in a glass. After one round, a harder search put some charge over 0.1 eV lower in r²SCAN in 18 of 70 random defects, by 0.55 eV on average (19% of those formation energies) and up to 1.3. After two, a third round did so in 8 of 50 others, by 0.47 eV on average (23% of those formation energies) and up to 1.0. A state with fewer than two unpaired electrons had our DFT code's light search for lower electronic states, and its standard one lowered none of 180 such states. In 139 defects, VASP's r²SCAN levels on the same structures differed by 0.02 eV on average (0.8% of the first layer's HSE06 gap).", "notes": ["A cell of twice the area moves HSE06's energy of charge −2 by +0.27 eV, so the values aren't converged to better than that.", "The defect may have further levels in its own layer's wider gap, since a charge whose orbital lies in the bands of monoclinic HfO₂ can't be kept on it here.", "At a level outside the gap of monoclinic HfO₂, one of the two charges would in time give its carrier to those bands. It stays at the defect here, since this thin cell's gap is wider or its own atoms hold it."], "conventions": "Edges, levels and orbitals count from each functional's own valence edge of monoclinic HfO₂, where that layer comes nearest to the defect. A formation energy has the Fermi level there, and exchanges atoms with Ge and Si. A solid element has its r²SCAN structure, a dense k-mesh, and no spin unless it's Cr, Mn, Fe, Co or Ni. Atoms keep their numbers in the clean stack. The near atoms' places count from the defect's centre, with z across the layers. Each is at its periodic image nearest that, so a bond may cross the cell's edge. An IAO charge is an atom's charge in our DFT code's intrinsic atomic orbitals. A distortion includes any shift of whole layers against each other, which so small a cell can exaggerate.", "the_site_in_the_clean_stack_in_HSE06": {"atoms": [{"atom": "Si158", "bonds_angstrom": ["O 1.598", "O 1.623", "O 1.624", "O 1.628"], "bond_angles_degrees": [106.9, 107.3, 108.7, 110.9, 111.0, 111.9], "iao_charge": 1.85}]}, "band_edges_eV": {"HSE06": {"monoclinic HfO₂": {"valence": 0.0, "conduction": 5.68}, "amorphous SiO₂": {"valence": -0.6, "conduction": 6.87}}, "HISS": {"monoclinic HfO₂": {"valence": 0.0, "conduction": 6.51}, "amorphous SiO₂": {"valence": -0.67, "conduction": 7.88}}, "TASK": {"monoclinic HfO₂": {"valence": 0.0, "conduction": 5.51}, "amorphous SiO₂": {"valence": -0.53, "conduction": 7.97}}, "r²SCAN": {"monoclinic HfO₂": {"valence": 0.0, "conduction": 4.58}, "amorphous SiO₂": {"valence": -0.5, "conduction": 5.87}}, "G₀W₀ from HSE06, in the bulk crystal, on HSE06's scale, with no like correction to the defect's levels": {"known_error": "G₀W₀'s edges aren't shown to be better than the hybrids'. It has no vertex terms or vibrations, its gap of Si is 1.41 eV, or 26% over the 1.12 measured at room temperature, and a start from r²SCAN made seven crystals' gaps 6 to 15% narrower.", "monoclinic HfO₂": {"valence": -0.84, "conduction": 5.76}}}, "lowest held charges as the Fermi level rises through the gap of monoclinic HfO₂": {"HSE06": ["0", "−2"], "HISS": ["0", "−2"], "TASK": ["0", "−2"], "r²SCAN": ["0"]}, "charge_transition_levels": [{"charges": "0/−1", "eV": {"HSE06": 6.3, "HISS": 7.22, "TASK": 5.9, "r²SCAN": 5.36}, "against monoclinic HfO₂": {"over the conduction edge": ["HSE06", "HISS", "TASK", "r²SCAN"]}, "in_HSE06": {"both_charges_can_be_the_lowest": false, "mass_weighted_distortion_angstrom_root_u": 5.7, "from the edges of monoclinic HfO₂, eV": {"over_valence": 6.3, "under_conduction": -0.62}, "from the edges of amorphous SiO₂, eV": {"over_valence": 6.9, "under_conduction": 0.57}, "at the fixed atoms of charge −1": {"vertical_level_eV": 3.56, "relaxation_energy_eV": 2.74}, "eV in a cell of twice the area": 6.31}}, {"charges": "0/−2", "eV": {"HSE06": 5.47, "HISS": 6.27, "TASK": 5.22, "r²SCAN": 4.62}, "against monoclinic HfO₂": {"in the gap": ["HSE06", "HISS", "TASK"], "over the conduction edge": ["r²SCAN"]}, "in_HSE06": {"both_charges_can_be_the_lowest": true, "mass_weighted_distortion_angstrom_root_u": 13.8, "note": "The two charges differ in their bonds, so the distortion and any relaxation energy include that rebonding, which may have a barrier.", "from the edges of monoclinic HfO₂, eV": {"over_valence": 5.47, "under_conduction": 0.22}, "from the edges of amorphous SiO₂, eV": {"over_valence": 6.07, "under_conduction": 1.41}, "eV in a cell of twice the area": 5.6}}, {"charges": "−1/−2", "eV": {"HSE06": 4.63, "HISS": 5.33, "TASK": 4.53, "r²SCAN": 3.88}, "against monoclinic HfO₂": {"in the gap": ["HSE06", "HISS", "TASK", "r²SCAN"]}, "in_HSE06": {"both_charges_can_be_the_lowest": false, "mass_weighted_distortion_angstrom_root_u": 14.9, "note": "The two charges differ in their bonds, so the distortion and any relaxation energy include that rebonding, which may have a barrier.", "from the edges of monoclinic HfO₂, eV": {"over_valence": 4.63, "under_conduction": 1.05}, "from the edges of amorphous SiO₂, eV": {"over_valence": 5.23, "under_conduction": 2.24}, "at the fixed atoms of charge −2": {"vertical_level_eV": 2.67}, "eV in a cell of twice the area": 4.9}}], "U = E(q+1) + E(q−1) − 2E(q), in eV, by q": {"−1": {"HSE06": -1.67, "HISS": -1.89, "TASK": -1.37, "r²SCAN": -1.48}}, "charge_states": [{"charge": "0", "formation_energy_eV": {"HSE06": 3.72, "HISS": 3.93, "r²SCAN": 3.81}, "in_HSE06": {"net_spin_moment_mu_B": 0, "atoms": [{"atom": "Ge268", "bonds_angstrom": {"O254": 1.712, "O220": 1.737, "O228": 1.739, "O247": 1.744}, "bond_angles_degrees": [104.2, 107.6, 108.0, 110.7, 112.2, 114.0], "iao_charge": 1.72}], "new_bonds_angstrom": {"O220–Ge268": 1.74, "O228–Ge268": 1.74, "O247–Ge268": 1.74, "O254–Ge268": 1.71}, "largest_move_of_a_host_atom_angstrom": {"within 5 Å": 0.21, "beyond": 0.07}, "included_correction_for_periodic_images_eV": 0.0, "near_atoms_angstrom": {"Ge268": [0.0, 0.0, 0.0], "O254": [0.74, -1.24, -0.92], "O220": [-0.19, -0.49, 1.66], "O228": [-1.57, 0.42, -0.61], "O247": [1.15, 1.31, -0.05], "Si177": [0.0, 0.43, 2.97], "Si174": [1.46, 2.38, 1.14], "Si170": [-2.2, 1.7, -1.4], "Si175": [0.48, -2.6, -1.74], "O195": [0.95, 1.71, 2.55], "O213": [-1.35, 3.0, -0.96], "O196": [-0.6, -2.37, -2.92], "O190": [0.55, 3.69, 0.77], "O250": [-0.1, -3.75, -0.77], "O200": [-1.44, 0.92, 3.5], "O240": [-2.03, 1.5, -2.98], "Si162": [-0.26, 4.12, -0.59]}}, "change of HSE06's formation energy in a cell of twice the area, eV": 0.0}, {"charge": "−1", "formation_energy_eV": {"HSE06": 10.02, "HISS": 11.15, "r²SCAN": 9.17}, "in_HSE06": {"net_spin_moment_mu_B": 1, "atoms": [{"atom": "Ge268", "bonds_angstrom": {"O220": 1.816, "O247": 1.828, "O254": 1.893, "O228": 1.911}, "bond_angles_degrees": [91.9, 96.6, 98.9, 99.4, 103.0, 155.8], "iao_charge": 1.22}], "new_bonds_angstrom": {"O220–Ge268": 1.82, "O228–Ge268": 1.91, "O247–Ge268": 1.83, "O254–Ge268": 1.89}, "largest_move_of_a_host_atom_angstrom": {"within 5 Å": 0.62, "beyond": 0.16}, "hirshfeld_spins": {"Ge268": 0.46, "O254": 0.18, "O228": 0.16}, "hyperfine_couplings_MHz": [{"atom": "Ge268", "isotope": "Ge-73", "isotropic": -785.3, "principal_values": [-810.4, -775.0, -770.5]}, {"atom": "O228", "isotope": "O-17", "isotropic": -159.6, "principal_values": [-211.0, -134.5, -133.5]}, {"atom": "O254", "isotope": "O-17", "isotropic": -133.3, "principal_values": [-198.3, -101.5, -100.3]}, {"atom": "O220", "isotope": "O-17", "isotropic": -66.5, "principal_values": [-77.0, -61.4, -61.1]}], "localised_orbitals": [{"eV": 0.98, "spin": "down", "filling": 1.0, "share_on_the_near_atoms": 0.93, "largest_shares": {"O228": 0.48, "O247": 0.24, "O213": 0.08}}, {"eV": 4.69, "spin": "up", "filling": 1.0, "share_on_the_near_atoms": 0.96, "largest_shares": {"Ge268": 0.44, "O254": 0.19, "O228": 0.17}}], "included_correction_for_periodic_images_eV": 0.18, "near_atoms_angstrom": {"Ge268": [-0.13, -0.2, -0.12], "O247": [1.09, 1.16, -0.1], "O220": [-0.15, -0.61, 1.65], "O228": [-1.73, 0.85, -0.12], "O254": [1.14, -1.41, -0.82], "Si174": [1.34, 2.27, 1.03], "Si177": [-0.03, 0.37, 2.89], "O195": [0.86, 1.69, 2.5], "Si170": [-2.26, 1.77, -1.3], "Si175": [0.61, -2.62, -1.7], "O190": [0.45, 3.59, 0.63], "O240": [-2.05, 1.22, -2.81], "O196": [-0.53, -2.31, -2.83], "O213": [-1.44, 3.17, -1.29], "O250": [-0.04, -3.79, -0.77], "O200": [-1.47, 0.84, 3.49], "Si162": [-0.31, 4.14, -0.7]}}, "change of HSE06's formation energy in a cell of twice the area, eV": 0.0, "higher_forms_without_the_electronic_search": {"r²SCAN": [{"eV_higher": 0.56, "net_spin_moment_mu_B": 1, "new_bonds_angstrom": {"Si184–O254": 1.8, "O220–Ge268": 1.8, "O228–Ge268": 1.77, "O247–Ge268": 1.79}}]}}, {"charge": "−2", "formation_energy_eV": {"HSE06": 14.65, "HISS": 16.48, "r²SCAN": 13.04}, "in_HSE06": {"net_spin_moment_mu_B": 0, "atoms": [{"atom": "Ge268", "bonds_angstrom": {"O220": 1.889, "O228": 1.903, "O247": 1.905}, "bond_angles_degrees": [93.8, 95.8, 96.5], "iao_charge": 0.84}], "new_bonds_angstrom": {"Si184–O254": 1.71, "O220–Ge268": 1.89, "O228–Ge268": 1.9, "O247–Ge268": 1.91}, "largest_move_of_a_host_atom_angstrom": {"within 5 Å": 2.13, "beyond": 0.71}, "localised_orbitals": [{"eV": 3.76, "spin": "both", "filling": 1.0, "share_on_the_near_atoms": 0.97, "largest_shares": {"Ge268": 0.54, "O228": 0.11, "O220": 0.08}}], "included_correction_for_periodic_images_eV": 0.5, "near_atoms_angstrom": {"Ge268": [0.12, -0.19, -0.19], "O220": [-0.18, -0.42, 1.67], "O228": [-1.48, 0.8, -0.45], "O247": [1.26, 1.33, -0.03], "Si177": [0.02, 0.5, 2.91], "Si174": [1.46, 2.42, 1.1], "Si170": [-2.14, 1.92, -1.33], "O254": [0.78, -1.13, -2.94], "O195": [0.93, 1.84, 2.57], "O250": [-0.27, -3.19, -1.15], "Si175": [0.53, -2.63, -2.5], "O213": [-1.43, 3.38, -1.05], "O190": [0.58, 3.77, 0.72], "O200": [-1.4, 0.96, 3.57], "O240": [-2.05, 1.7, -2.94], "Si162": [-0.16, 4.29, -0.64], "O196": [-0.41, -3.25, -3.69]}}, "change of HSE06's formation energy in a cell of twice the area, eV": 0.27, "higher_forms_without_the_electronic_search": {"r²SCAN": [{"eV_higher": 0.85, "net_spin_moment_mu_B": 0, "new_bonds_angstrom": {"Si165–O254": 1.8, "O220–Ge268": 1.88, "O228–Ge268": 1.89, "O247–Ge268": 1.91}}, {"eV_higher": 1.1, "net_spin_moment_mu_B": 0, "new_bonds_angstrom": {"Si183–O247": 1.79, "O220–Ge268": 1.9, "O228–Ge268": 1.91, "O254–Ge268": 1.84}}, {"eV_higher": 1.33, "net_spin_moment_mu_B": 0, "new_bonds_angstrom": {"O220–Ge268": 1.91, "O247–Ge268": 1.89, "O254–Ge268": 1.84}}, {"eV_higher": 1.55, "net_spin_moment_mu_B": 0, "new_bonds_angstrom": {"O220–Ge268": 1.95, "O247–Ge268": 2.03, "O254–Ge268": 1.88}}]}}], "to_add_to_HSE06's_formation_energies_eV": {"with Si from amorphous SiO₂ that is in equilibrium with the element O": -8.58}, "charges_tried_and_not_held": {"r²SCAN": {"+2": "the charge or a change of bonds went elsewhere in the stack", "+1": "a hole lay in the stack's own filled states, wholly or in part"}}, "agreement_of_the_functionals": {"formation_energies_of_one_sign": "3 of 3"}, "run_times": ["r²SCAN relaxation in our DFT code (267 atoms): 128 s on 16 vCPUs (AMD EPYC).", "search of the defect's forms with the learned potential PET-MAD, 2 runs (267 atoms): 204 to 207 s each on 16 vCPUs (AMD EPYC, Intel Xeon).", "r²SCAN single point with a search for lower states in our DFT code (267 atoms): 174 s on 32 vCPUs (AMD EPYC).", "r²SCAN rough single points on the proposed forms in our DFT code, 4 runs (267 atoms): 64 to 306 s each on 16 vCPUs (AMD EPYC 9755, Intel Xeon 6975P-C).", "r²SCAN relaxation in our DFT code, 20 runs (267 atoms): 14 to 53 s each on one H100.", "relaxations with a learned potential, and not DFT, 4 runs (267 atoms): 7 to 11 s each on one shared H100.", "r²SCAN single point with a search for lower states in our DFT code, 3 runs (267 atoms): 18 to 28 s each on one H100.", "HSE06 relaxation in our DFT code (267 atoms): 445 s on 32 vCPUs (AMD EPYC).", "HSE06 single point with a search for lower states in our DFT code (267 atoms): 61 s on one H200.", "HSE06 relaxation in our DFT code, 7 runs (267 to 534 atoms): 20 to 152 s each on one H100.", "HSE06 single point with a search for lower states in our DFT code, 5 runs (267 atoms): 64 to 83 s each on one H100.", "HISS single point with a search for lower states in our DFT code, 3 runs (267 atoms): 86 to 90 s each on one H100.", "HISS single point with a search for lower states in our DFT code (267 atoms): 89 s on one H200.", "TASK single point with a search for lower states in our DFT code, 3 runs (267 atoms): 19 to 24 s each on one H100.", "TASK single point with a search for lower states in our DFT code (267 atoms): 20 s on one H200."]}